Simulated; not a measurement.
{"formula": "BaSr2(AsO4)2", "space_group": "R-3m", "property": "Bader charges", "method": {"name": "r²SCAN, with Bader's analysis of the density", "program": "our DFT code", "known_error": "In our tests on over 100 crystals, our DFT code's and VASP's mean charges of an element differed by 0.01 e in the median, and by about 0.3 e at most, in perchlorates, where our DFT code's match a calculation with all the electrons."}, "notes": ["A Bader charge is not an oxidation state: in a salt it's usually smaller, and in an alloy it also counts how the atoms share the space.", "Our own script averages the atoms' charges, and gives any maximum of the density on a bond between two like atoms of a non-metal or metalloid to those atoms.", "The remaining notes are on the crystal's structure and ground state.", "The gap in r²SCAN is typically 20 to 30% too narrow, by our tests."], "values": {"mean_charges_e": {"Ba": 1.64, "Sr": 1.68, "As": 2.79, "O": -1.32}, "mean_basin_volumes_Å3": {"Ba": 22.5, "Sr": 16.5, "As": 7.5, "O": 14.6}}, "structure": {"cell": {"a": 5.638, "c": 20.449}, "sites": [["Ba", "3a", 0, 0, 0], ["Sr", "6c", 0, 0, 0.2048], ["As", "6c", 0, 0, 0.4092], ["O", "6c", 0, 0, 0.3265], ["O", "18h", 0.1629, 0.8371, 0.5625]], "relaxed_in": "r²SCAN", "starting_structure": "a calculated one, made by putting other elements into a structure from the Materials Project or the Crystallography Open Database and relaxing it with the learned potential PET-OMat"}, "ground_state": {"method": "r²SCAN", "program": "our DFT code", "energy_above_hull_meV_per_atom": 10, "magnetic_order": "none"}, "run_times": {"this_property": ["Our DFT code, r²SCAN single point with Bader charges (13 atoms, 245 k-points): 18 s on 4 vCPUs (AMD EPYC)."]}}